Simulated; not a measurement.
{"formula": "BaRh12B6", "space_group": "R-3m", "property": "relaxed structure and formation energy", "method": {"name": "r²SCAN", "program": "dft", "known_error": "On alloys and other crystals with few anions or none in our tests, it missed measured formation enthalpies by 0.05 eV per atom and volumes by 1.5% on average. Its competing phases and elements may have used any of our builds. Put on one zero, their energies agreed within 0.13 meV per atom in nine of ten, but about one magnetic run in fifty ended in another state."}, "notes": ["A learned potential took the relaxation's first steps, and DFT finished it. No distortion of lower symmetry was looked for, except any that an order of spins or orbitals brings, so the crystal may be unstable against one.", "The hull is built from a list of measured and predicted phases of these elements, in the same method. Most of those were relaxed by a learned potential and then loosely by DFT, which in a few left the potential's cell as it was.", "In our tests the cohesive energies of 22 transition metals missed by 0.4 eV per atom on average, and a compound carries its elements' errors in proportion.", "The states at the Fermi level are averaged over about 0.1 eV.", "A label such as Rh1 counts that element's sites, in the structure's order.", "The formation energy is relative to bcc Ba, fcc Rh and α-rhombohedral B.", "Our list of phases has no other structure of this formula, so none was compared."], "structure": {"cell": {"a": 10.219, "c": 8.08}, "sites": [["Ba", "3a", 0, 0, 0], ["Rh", "18g", 0.3658, 0, 0.5], ["Rh", "18h", 0.0898, 0.9102, 0.3669], ["B", "18h", 0.1437, 0.8563, 0.6249]], "relaxed_in": "r²SCAN", "before_relaxation": {"source": "a calculated one from the Alexandria database", "space_group": "R-3m", "cell": {"a": 10.315, "c": 8.14}, "sites": [["Ba", "3a", 0, 0, 0], ["Rh", "18g", 0.3663, 0, 0.5], ["Rh", "18h", 0.0897, 0.9103, 0.3669], ["B", "18h", 0.1435, 0.8565, 0.6241]]}}, "values": {"formation_energy_eV_per_atom": -0.381, "energy_above_hull_meV_per_atom": 0, "cohesive_energy_eV_per_atom": 5.88, "band_gap_eV": 0.0, "states_at_fermi_level_per_eV_per_atom": 0.78, "unenhanced_sommerfeld_coefficient_mJ_per_K2_per_mol_of_atoms": 1.85, "density_g_per_cm3": 9.8, "volume_Å3_per_atom": 12.82, "magnetic_order": "none", "dimensions_of_bonding": 3, "is_polar": false, "nearest_neighbours_Å": {"Rh–B": 2.21, "Ba–Rh": 3.36}, "neighbours": {"Ba": "18 Rh (6 at 3.36 and 12 at 3.52 Å) and 6 B at 3.37 Å [6 more B at 3.96 Å]", "Rh1": "4 B (2 at 2.21 and 2 at 2.23 Å), 7 Rh at 2.70 to 2.75 Å and 2 Ba at 3.52 Å", "Rh2": "3 B (2 at 2.23 and 1 at 2.29 Å), 9 Rh at 2.67 to 2.78 Å and 1 Ba at 3.36 Å", "B": "7 Rh (2 at 2.21, 4 at 2.23 and 1 at 2.29 Å) and 1 Ba at 3.37 Å [BRh₇Ba square antiprism]"}, "lowest_mixture_of_other_formulas": [{"formula": "Rh2B", "space_group": "P2_1/m", "share_of_atoms": 0.474, "formation_energy_eV_per_atom": -0.316, "structure_is_from": "our own calculations"}, {"formula": "Ba2Rh9B6", "space_group": "R-3m", "share_of_atoms": 0.447, "formation_energy_eV_per_atom": -0.512, "structure_is_from": "our own calculations"}, {"formula": "Rh", "share_of_atoms": 0.079}], "energy_above_that_mixture_meV_per_atom": -2}, "notes_on_the_results": {"notes": ["The relaxed crystal is itself among the listed phases, one from Alexandria.", "No lower state came from starting with parallel or opposed spins. The first, coarse run had moments, which died in the relaxation."]}, "run_times": {"relaxation_and_ground_state": ["The learned potential PET-MAD, first guess at the structure, which DFT may not use (19 atoms): 12 s on 4 vCPUs (Intel Xeon).", "r²SCAN single point, 7 runs: from 10 s (19 atoms, 175 k-points, light settings) to 1.9 min (19 atoms, 175 k-points, spin-polarised, light settings) on 4 vCPUs, summing to 5.9 min.", "r²SCAN single point, 5 runs: from 8 s (19 atoms, 448 k-points) to 25 s (19 atoms, 175 k-points, spin-polarised, light settings) on 16 vCPUs, summing to 83 s.", "r²SCAN relaxation (19 atoms, 176 k-points, spin-polarised, 5 steps): 4 s on one H100 GPU.", "r²SCAN relaxation (19 atoms, 176 k-points, spin-polarised, 5 steps): 63 s on 4 vCPUs (Intel Xeon 6975P-C).", "r²SCAN single point with band energies (19 atoms, 6×6×6 k-mesh, bands at 116 k-points): 45 s on 4 vCPUs (Intel Xeon 6975P-C).", "Together these used 54 vCPU-minutes and 4 s of an H100."]}}